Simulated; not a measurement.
{"formula": "Ca2WN3", "space_group": "P-1", "property": "refractive index and optical absorption", "method": {"name": "r²SCAN by independent particles, moved to HSE06's gap, without excitons, local fields, phonons or spin–orbit coupling", "program": "dft", "known_error": "In our tests on 54 crystals with direct gaps over 1.2 eV, it missed the refractive index measured below the gap by 3% on average, while Abbe numbers were about a quarter too high, and absorption near the edge was often only half the measured."}, "notes": ["If p, d or f levels of W form a band edge, spin–orbit coupling mixes them, which can brighten a weak or forbidden transition, though not one that parity forbids, and can shrink the spread between polarisations.", "The onsets share the error of HSE06's gap. In our tests on 150 semiconductors to which it gave 1 to 4 eV, HSE06 missed the measured gap by 0.3 eV on average, and was up to about 1 eV too narrow in ionic ones.", "Coordinates of k are in the reciprocal axes of the conventional cell.", "The remaining notes are on the crystal's structure and ground state.", "The gap in r²SCAN is typically 20 to 30% too narrow, by our tests."], "caution": "Some of these results are doubtful; see the notes after them.", "values": {"refractive_index_at_long_wavelengths": 2.52, "electronic_permittivity": 6.37, "refractive_index_at_589_nm": 2.83, "refractive_index_at_589_nm_by_polarisation": {"at 37° from b": 2.63, "at 22° from a": 2.81, "at 41° from c": 3.03}, "birefringence_at_long_wavelengths": 0.274, "birefringence_at_589_nm": 0.398, "abbe_number": null, "onset_of_direct_absorption_at_1_per_μm_eV": 1.91, "onset_above_band_gap_eV": 0.15, "onset_of_direct_absorption_at_10_per_μm_eV": 2.64, "direct_absorption_at_589_nm_per_μm": 2.6, "efficiency_of_an_ideal_solar_cell_0.5_μm_thick_by_direct_absorption_percent": 22.0}, "structure": {"cell": {"a": 5.725, "b": 5.878, "c": 6.563, "alpha": 73.29, "beta": 69.71, "gamma": 63.51}, "sites": [["Ca", "2i", 0.0854, 0.195, 0.1843], ["Ca", "2i", 0.3549, 0.5631, 0.279], ["W", "2i", 0.3395, 0.0656, 0.6982], ["N", "2i", 0.0691, 0.3751, 0.7693], ["N", "2i", 0.3168, 0.8863, 0.4863], ["N", "2i", 0.4191, 0.82, 0.9334]], "relaxed_in": "r²SCAN", "starting_structure": "a guess, made by putting other elements into another crystal's structure, and relaxing or resizing it with learned potentials"}, "ground_state": {"method": "r²SCAN", "program": "dft", "energy_above_hull_meV_per_atom": 99, "magnetic_order": "none"}, "notes_on_the_results": {"notes": ["Every transition is moved up by 0.61 eV, which makes the least direct gap 1.86 eV, as in HSE06. The band gap in HSE06 is 1.76 eV, and without phonons nothing is absorbed between the two.", "The transition across r²SCAN's least direct gap, at a point near k = (0.05, −0.3, 0.24), is weak: its Kane energy 2|p|²/m is 0.10 eV, as a mean over polarisations. The first transition at that point whose mean Kane energy is 1 eV or more lies 2.62 eV higher.", "Some polarisation reaches 1 per μm at 1.87 eV, and at 2.29 eV all of them do, a spread of 0.42 eV. The first polarisation lies nearly perpendicular to the bc plane and the last at 41° from b, 72° apart.", "Up to 9 eV, the mean ε₂, smoothed by 0.1 eV, has peaks of 2.5 at 2.8 eV, 6.4 at 5.7 eV and 6.9 at 7.7 eV.", "Light of 589 nm lies above the direct gap, so the index there is the real part of a complex one, which we haven't tested and which can change fast with the wavelength. The mean index rises by 0.0674 from 656 to 486 nm, for an Abbe number of 27.1, which doesn't count, since the crystal absorbs at or near those wavelengths.", "Sunlight (AM1.5G) offers 20.8 mA/cm² above the band gap of 1.76 eV, of which a film 500 nm thick on a mirror, with no reflection at its front, absorbs 16.4 by direct transitions. With only the radiative loss of a perfect absorber with that gap, a film's efficiency would be 22.0%."]}, "run_times": {"this_property": ["HSE06 single point with band energies (12 atoms, 100 k-points, bands at 9 k-points): 26 s on 16 vCPUs (AMD EPYC).", "r²SCAN single point with independent-particle optics (12 atoms, 100 k-points, 118 bands, k·p interpolation between the k-points): 69 s on 4 vCPUs (AMD EPYC).", "r²SCAN single point with independent-particle optics (12 atoms, 100 k-points, 1 k-point for the optics, 47 empty bands): 26 s on 4 vCPUs (AMD EPYC).", "Together these used 13 vCPU-minutes."]}}